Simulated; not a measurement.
{"formula": "Ta5Si3", "space_group": "I4/mcm", "property": "relaxed structure and ground state", "method": {"name": "PBEsol", "program": "VASP 6.6.1", "in_general": "The crystal is relaxed with density functional theory in VASP, a plane-wave PAW code, using PBEsol, a GGA functional, with spin. DFT starts from a learned potential's guess (PET-MAD or PET-OMat) where that lies near the starting structure, and from the starting structure too where the guess goes far. A few collinear magnetic orders are tried wherever a moment survives, and the relaxation keeps the starting symmetry unless such an order lowers it. All this is at 0 K, for perfectly ordered crystals, without zero-point energy, spin–orbit coupling, a Hubbard U or long-range dispersion forces. VASP gives the energies, forces and stresses, and our own optimiser moves the atoms and the cell, with the stress corrected for the finite cutoff."}, "structure": {"cell": {"a": 6.503, "c": 11.82}, "sites": [["Ta", "4c", 0, 0, 0], ["Ta", "16l", 0.1646, 0.6646, 0.1504], ["Si", "4a", 0, 0, 0.25], ["Si", "8h", 0.3698, 0.8698, 0]], "relaxed_in": "PBEsol", "starting_structure": "a measured one from the Crystallography Open Database", "before_relaxation": {"space_group": "I4/mcm", "cell": {"a": 6.517, "c": 11.873}, "sites": [["Ta", "4c", 0, 0, 0], ["Ta", "16l", 0.166, 0.666, 0.15], ["Si", "4a", 0, 0, 0.25], ["Si", "8h", 0.375, 0.875, 0]]}}, "values": {"volume_Å3_per_atom": 15.62, "density_g_per_cm3": 13.14, "formation_energy_eV_per_atom": -0.669, "band_gap_eV": 0.0, "magnetic_order": "none"}, "measured": ["Measured at an unlisted temperature: a = 6.517 Å and c = 11.873 Å (Planseeberichte für Pulvermetallurgie 9, 54, 1961; COD 1528331). The relaxed volume is 0.9% smaller. In the measured cell, the relaxed fractional coordinates put every atom within 0.05 Å of its measured place. One Si atom's nearest Si in the measured crystal lies at 2.30 Å, and in the relaxed one those two lie 2.39 Å apart. Either the calculation or the measurement may be at fault, since published coordinates are often much less sure than the cell."], "notes_on_the_results": {"notes": ["Relaxed Ta₅Si₃: space group I4/mcm, 16 atoms in the primitive cell, 15.62 Å³ per atom, 13.14 g/cm³", "Neighbours: Ta1 has 6 Si (4 at 2.55 and 2 at 2.95 Å) and 8 Ta at 3.01 Å. Ta2 has 5 Si (1 at 2.59, 2 at 2.62 and 2 at 2.70 Å) and 10 Ta at 2.83 to 3.44 Å. Si1 has 10 Ta (8 at 2.70 and 2 at 2.95 Å). Si2 has 1 Si at 2.40 Å and 8 Ta (2 at 2.55, 2 at 2.59 and 4 at 2.62 Å).", "Formation energy: −0.669 eV per atom, from bcc Ta (space group Im-3m) and Si (space group Fd-3m).", "Magnetism: no moments. No lower state came from starting with parallel spins.", "Band gap (PBEsol): none, so it is a metal. The density of states at the Fermi level, averaged over about 0.1 eV, is 0.36 per eV per atom."]}, "run_times": {"this_calculation": ["VASP, PBEsol single point, 4 runs (16 atoms): from 41 s (200 k-points) to 6.2 min (16 k-points, spin-polarised, light settings) on 32 vCPUs, summing to 8.6 min.", "The learned potential PET-OMat, finite-difference Hessian to precondition DFT's relaxation, 2 runs (16 atoms): 7 to 8 s each on 4 vCPUs (Intel Xeon).", "VASP, PBEsol relaxation, 2 runs (16 atoms, 3 steps): 71 s (75 k-points) and 2.0 min (200 k-points) on 32 vCPUs (Intel Xeon).", "VASP, PBEsol single point with band energies (16 atoms, 200 k-points, bands at 61 k-points): 81 s on 32 vCPUs (AMD EPYC).", "Together these used 7.0 vCPU-hours."]}}